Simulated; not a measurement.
{"guest": "Si", "face": "Cu(111)", "about": "Si on the face and between the atoms under it. That bears on whether it gathers at the face of a growing film of Cu, or is buried in it.", "coverage": "1 Si atom in the cell, or 2.0 on each nm²", "method": "Plane-wave PAW DFT in VASP 6.6.1, with its usual datasets at 450 eV. rev-vdW-DF2 made the structures, from the proposals of the learned potential PET-MAD. RPBE, BEEF-vdW and r²SCAN+rVV10 are single points on those, with all lengths scaled to each one's own lattice. The face is an ideal one, in a small cell with no other defect, and energies are electronic unless they say otherwise. The slab is Cu54, 10.4 Å thick with its lowest 18 atoms held, in a cell of 0.51 nm² by 23.9 Å. Its k-mesh is 3×3 for structures and 7×7 for energies, which are extrapolated from a Gaussian smearing of 0.2 eV, and have a dipole correction. The slab's runs have no spin, and each state was tested for a magnet from one start in rev-vdW-DF2. Against rev-vdW-DF2's, lengths are +2.0% in RPBE, +1.6% in BEEF-vdW, -1.0% in r²SCAN+rVV10. A depth is measured from the surface that a ball of radius 4 Å traces as it rolls over the film's nuclei. An atom is on the face where that is negative, shallow down to 2.15 Å, and deep from there to 4.3 Å.", "search": "PET-MAD relaxed 51 starts of the atom, on the face and under it, and found 2 minima that leave the other atoms on their sites. DFT relaxed the lowest few of each zone, and also started in up to three shallow holes where PET-MAD has no minimum. A zone's state is the lowest that ended there. Any structure in which whole planes of the film had slid was set aside, even if lower, since these values are for the unfaulted film.", "known_errors": ["Our check against measurements, mostly quoted ones, had only lone atoms in pure metals, with no halogen and only two on a lattice site. It added the interstitials' zero-point energies. For the deepest H's energy against the enthalpy of solution in the bulk, in 14 cases (H), rev-vdW-DF2 was off by a mean 0.11 eV (24% of their mean size), and by 21% in the changes between them, which met our mark. The first figure is 42% in RPBE, 52% in BEEF-vdW and 23% in r²SCAN+rVV10. For the face's state against the deepest, beside the enthalpy of segregation, in 15 cases (C, S, Si and H), rev-vdW-DF2 was off by a mean 0.29 eV (23% of their mean size), and by 56% in the changes between them, which missed our mark. The first figure is 25% in RPBE, 25% in BEEF-vdW and 30% in r²SCAN+rVV10. Those on a lattice site were off by 0.70 eV (50%) and 0.75 eV (79%), against measurements that we had marked beforehand as weak.", "In random samples, the differences between a case's states and tops moved by a mean 0.01 eV (1% of their mean size) and at most 0.10 eV, in 174 cases, with two more k-points each way in rev-vdW-DF2. Lone atoms' formation energies then moved by a mean 0.01 eV (1% of their mean size) and at most 0.14 eV, in 171 cases. The Bader charges' grid wasn't tested.", "Our DFT code, a second code with its own datasets, differed on the energies between states and tops by a mean 0.02 eV (1% of their mean size) and at most 0.14 eV, in 122 cases, and in r²SCAN+rVV10 by a mean 0.02 eV (1% of their mean size) and at most 0.15 eV, in 122 cases. It didn't repeat the formation energies.", "On lattice sites, a larger slab moved those differences in rev-vdW-DF2 by a mean 0.11 eV (13% of their mean size) and at most 0.53 eV, in 18 cases, and the formation energies by a mean 0.09 eV (5% of their mean size) and at most 0.59 eV, in 20 cases.", "Between the atoms, a larger slab moved those differences in rev-vdW-DF2 by a mean 0.08 eV (4% of their mean size) and at most 0.37 eV, in 9 cases, and the formation energies by a mean 0.05 eV (4% of their mean size) and at most 0.20 eV, in 9 cases.", "With three times the starts, on the same potential, 1 of 119 states and 1 of 15 tops were new or over 0.05 eV lower."], "states": {"on the face": {"formation_energy_eV": {"from": "solid Si", "rev-vdW-DF2": 0.63, "RPBE": 0.71, "BEEF-vdW": 0.81, "r²SCAN+rVV10": 0.62, "range": "0.19 eV, 27% of their mean size", "signs": "agree"}, "in_rev-vdW-DF2": {"depth_Å": -2.04, "height_over_the_clean_face's_outermost_atoms_Å": 1.76, "nearest_neighbours_Å": {"Cu": [2.31, 2.32, 2.32]}, "bader_charge_e": 0.31, "largest_move_of_a_film_atom_Å": 0.06, "strain_energy_of_the_film_without_its_guests_on_the_structures_mesh_eV": 0.05, "wavenumbers_cm-1": "141 147 288", "it_and_its_neighbours_Å": "Si 0.00 0.00 1.76; Cu -1.32 0.76 0.02; Cu 1.32 0.76 0.02; Cu 0.00 -1.53 0.02"}}, "shallow": "No minimum was found that leaves the other atoms on their sites. DFT's starts there ended 2 with one of the film's atoms moved by over 1.5 Å. The lowest structure at that depth, with one of the film's atoms moved by over 1.5 Å, lies -0.09 eV from the state on the face, in rev-vdW-DF2 on the structures' mesh.", "deep": "No minimum was found that leaves the other atoms on their sites. DFT's starts there ended 1 with one of the film's atoms moved by over 1.5 Å. The lowest structure at that depth, with one of the film's atoms moved by over 1.5 Å, lies +0.26 eV from the state on the face, in rev-vdW-DF2 on the structures' mesh."}, "run_times": ["rev-vdW-DF2 single points on a crystal at several volumes in VASP, 2 runs (1 to 2 atoms): 395 to 406 s each on 16 vCPUs (AMD EPYC).", "RPBE single points on a crystal at several volumes in VASP, 2 runs (1 to 2 atoms): 23 to 24 s each on 16 vCPUs (AMD EPYC).", "BEEF-vdW single points on a crystal at several volumes in VASP, 2 runs (1 to 2 atoms): 333 to 395 s each on 16 vCPUs (AMD EPYC).", "r²SCAN+rVV10 single points on a crystal at several volumes in VASP, 2 runs (1 to 2 atoms): 81 to 367 s each on 16 vCPUs (AMD EPYC).", "a search with the learned potential PET-MAD, 3 runs (54 to 55 atoms): 31 to 244 s each on 16 vCPUs (AMD EPYC, Intel Xeon).", "rev-vdW-DF2 relaxation of a slab in VASP, with the learned potential PET-MAD choosing the steps, 7 runs (54 to 55 atoms): 362 to 1,503 s each on 16 vCPUs (AMD EPYC, Intel Xeon).", "rev-vdW-DF2 single point on a slab in VASP, with Bader's charges by critic2, 3 runs (54 to 55 atoms): 702 to 1,567 s each on 16 vCPUs (AMD EPYC, Intel Xeon).", "RPBE, BEEF-vdW and r²SCAN+rVV10 single points on a slab in VASP, 2 runs (54 to 55 atoms): 6,032 to 6,125 s each on 16 vCPUs (AMD EPYC, Intel Xeon).", "rev-vdW-DF2 test for spin in VASP (54 atoms): 940 s on 16 vCPUs (AMD EPYC).", "rev-vdW-DF2 test for spin, force constants of a guest, and single point without it in VASP (55 atoms): 1,736 s on 16 vCPUs (AMD EPYC)."]}